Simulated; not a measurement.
{"formula": "Sr3RhRu2O9", "space_group": "P-3m1", "property": "magnetic ground state among collinear orders", "method": {"name": "r²SCAN", "program": "dft", "known_error": "On oxides and halides that come out as metals without a U in our tests, it told rightly whether a magnet has a net moment or is an antiferromagnet in 25 of 44, and gave moments to 32 of 38 that have no magnetic order. Its competing phases and elements may have used any of our builds. Put on one zero, their energies agreed within 0.13 meV per atom in nine of ten, but about one magnetic run in fifty ended in another state."}, "notes": ["The moments are spins alone, and a site's is that within a sphere whose radius is about 0.4 of its atom's shortest bond. That holds only a third to three quarters of a 4d or 5d ion's spin.", "A label such as O1 counts that element's sites, in the structure's order.", "Without a U, r²SCAN can turn an insulating oxide or halide with moments into a metal.", "The ground state leaves out spin–orbit coupling, which is strong on Rh and Ru, and can change or remove the moments, and with them the order and any gap.", "r²SCAN can give a metal moments that are too large, or that the real one lacks, and can choose the wrong order."], "caution": "Some of these results are doubtful; see the notes after them.", "structure": {"cell": {"a": 5.578, "c": 6.842}, "sites": [["Sr", "1a", 0, 0, 0], ["Sr", "2d", "1/3", "2/3", 0.3374], ["Rh", "1b", 0, 0, 0.5], ["Ru", "2d", "1/3", "2/3", 0.8321], ["O", "3e", 0.5, 0, 0], ["O", "6i", 0.168, 0.832, 0.671]], "relaxed_in": "r²SCAN", "starting_structure": "a calculated one from the Alexandria database"}, "values": {"magnetic_order": "ferromagnetic", "kind_of_order_is_decided_in_this_method": true, "net_moment_μB_per_formula_unit": 5.87, "magnetisation_T": 0.37, "site_moments_μB": {"Rh": 0.48, "Ru": 1.41, "O1": 0.19, "O2": 0.14}, "spin_polarisation_at_fermi_level_percent": -43, "list_of_orders": [{"order": "parallel spins", "energy_meV_per_magnetic_atom": 0}, {"order": "spins opposed in none of the Ru–Ru pairs at 3.96 Å and 1/3 at 5.58 Å (no moment on Rh)", "energy_meV_per_magnetic_atom": 14.5}, {"order": "spins opposed in 1/6 of the Rh–Ru pairs at 3.94 Å, 1/6 of the Ru–Ru pairs at 3.96 Å and 1/3 at 5.58 Å (0.3 μB on Rh)", "energy_meV_per_magnetic_atom": 21}]}, "ground_state": {"method": "r²SCAN", "program": "dft", "energy_above_hull_meV_per_atom": 36}, "notes_on_the_results": {"notes": ["By their coarse meshes of k-points, the list's energies can be several meV off.", "The polarisation is averaged over about 0.1 eV, and is negative since it favours the minority spin.", "The pairs that O bridges at over 140° are Rh–O–Ru at 3.94 Å (179°); and Ru–O–Ru at 3.96 Å (180°).", "This is the lowest state found from 12 collinear starts. The list's distances and energies, per Rh or Ru atom, are from rougher runs with fewer k-points, on the structure relaxed from parallel spins. The list leaves out further states, from +26 up."]}}